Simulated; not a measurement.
{"formula": "C9H9N3O6", "space_group": "P-1", "property": "effective masses", "method": {"name": "r²SCAN+rVV10 without spin–orbit coupling or phonons, as the bare bands' conductivity masses, averaged over each edge's carriers at 300 K", "program": "The DFT code and BoltzTraP2 26.3.1"}, "notes": ["A carrier's mass is the harmonic mean over directions.", "The distance to the next band is the least at one k-point, among the states within 0.1 eV of the edge.", "Values are capped at 50 mₑ. A heavier mass is only rough, and the interpolation's noise can make it far too light.", "Coordinates of k are in the reciprocal axes of the conventional cell.", "The remaining notes are on the crystal's structure and ground state.", "In a crystal of molecules, the gap in r²SCAN+rVV10 was typically 35 to 45% narrower than by G₀W₀ in our tests."], "structure": {"cell": {"a": 4.692, "b": 10.393, "c": 11.04, "alpha": 106.14, "beta": 95.36, "gamma": 99.3}, "sites": [["C", "2i", 0.0274, 0.301, 0.0917], ["C", "2i", 0.0667, 0.8268, 0.7096], ["C", "2i", 0.1649, 0.3826, 0.6916], ["C", "2i", 0.1804, 0.8832, 0.087], ["C", "2i", 0.1882, 0.2827, 0.307], ["C", "2i", 0.2275, 0.3449, 0.217], ["C", "2i", 0.2776, 0.0045, 0.6351], ["C", "2i", 0.3099, 0.4997, 0.6733], ["C", "2i", 0.4675, 0.5527, 0.1659], ["H", "2i", 0.1376, 0.8319, 0.1589], ["H", "2i", 0.1648, 0.9899, 0.1196], ["H", "2i", 0.2271, 0.044, 0.5562], ["H", "2i", 0.2608, 0.5535, 0.6061], ["H", "2i", 0.3052, 0.0851, 0.7253], ["H", "2i", 0.3358, 0.313, 0.396], ["H", "2i", 0.302, 0.5446, 0.088], ["H", "2i", 0.3933, 0.8735, 0.0577], ["H", "2i", 0.4726, 0.9605, 0.6255], ["O", "2i", 0.029, 0.899, 0.6284], ["O", "2i", 0.0424, 0.1769, 0.0239], ["O", "2i", 0.1225, 0.6257, 0.9394], ["O", "2i", 0.2016, 0.8049, 0.3624], ["O", "2i", 0.221, 0.6526, 0.4622], ["O", "2i", 0.2878, 0.8469, 0.7845], ["N", "2i", 0.1021, 0.6975, 0.3816], ["N", "2i", 0.3024, 0.3501, 0.79], ["N", "2i", 0.4514, 0.4587, 0.2348]], "relaxed_in": "r²SCAN+rVV10", "starting_structure": "a measured one from the Crystallography Open Database"}, "values": {"electron_mass_mₑ": 4.1, "electron_masses_by_direction_mₑ": {"along a": 1.4, "at 9° from the normal to the ab plane": "over 50", "at 8° from the normal to the ac plane": "over 50"}, "electron_density_of_states_mass_mₑ": 6.2, "effective_density_of_conduction_states_at_300_K_per_cm3": 3.9e+20, "conduction_bottom_at": "zone-boundary point k = (0.5, 0, −0.5)", "distance_to_the_next_conduction_band_eV": 0.29, "hole_mass_mₑ": 10, "hole_masses_by_direction_mₑ": {"at 3° from a": 4.3, "at 15° from c": 24, "at 15° from the normal to the ac plane": "over 50"}, "hole_density_of_states_mass_mₑ": 9.9, "effective_density_of_valence_states_at_300_K_per_cm3": 7.8e+20, "valence_top_at": "near k = (0.39, 0.44, −0.46)", "distance_to_the_next_valence_band_eV": 0.03}, "ground_state": {"method": "r²SCAN+rVV10", "program": "dft", "energy_above_hull_meV_per_atom": 393, "magnetic_order": "none"}, "notes_on_the_results": {"notes": ["Electrons, whose edge lies at the zone-boundary point k = (0.5, 0, −0.5): 1.38 mₑ along a, 170 at 9° from the normal to the ab plane and 390 at 8° from the normal to the ac plane, with a harmonic mean of 4.09. Their density-of-states mass, with all bands and valleys, is 6.24 mₑ. At the edge's own wavevector, the next band lies 0.34 eV higher. Among the states within 0.1 eV of the edge, that vertical distance falls to about 0.29 eV.", "Holes, whose edge lies at a point near k = (0.39, 0.44, −0.46): 4.32 mₑ at 3° from a, 24.5 at 15° from c and 61 at 15° from the normal to the ac plane, with a harmonic mean of 10.4. Their density-of-states mass, with all bands and valleys, is 9.85 mₑ. At the edge's own wavevector, the next band lies 0.09 eV lower. Among the states within 0.1 eV of the edge, that vertical distance falls to about 0.03 eV.", "The remaining notes are on the crystal's structure and ground state.", "Another structure of this formula, a measured one (COD 2206398) in space group Pc, made of separate C₆H₆O₄N₂ molecules, lies 245 meV per atom below the crystal."], "on_the_method": {"known_error": "We have no test on crystals of molecules or on bands as narrow as its electrons' and holes', whose masses depend strongly on the functional, and whose real carriers often hop as small polarons."}}, "run_times": {"this_property": ["r²SCAN+rVV10 single point with band energies, 6 runs (54 atoms, 20 k-points): from 8 s (bands at 1 k-point) to 60 s (bands at 320 k-points) on 16 vCPUs (Intel Xeon), summing to 3.8 min.", "BoltzTraP2, band interpolation and Boltzmann transport (54 atoms, 8 bands, 568 irreducible k-points): 6 s on 4 vCPUs (AMD EPYC).", "Together these used 61 vCPU-minutes."]}}